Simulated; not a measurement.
{"step": "CCHCCHC* → CHCCHC* + C*", "face": "Ru(10-11)", "about": "Part of a network of reactions for the thermal atomic layer deposition of Ru on itself. The slab was cut from the crystal at rev-vdW-DF2's lattice (a = 2.711, c = 4.276 Å), and is 6.5 Å thick, with its lowest 50% of atoms held. In rev-vdW-DF2 its surface energy is 10% above that of the lowest face that was tried, (0001). In rev-vdW-DF2's tests of this slab with Cl, CO and an adatom, a finer k-mesh than the energies' moved an energy of adsorption by up to 0.02 eV (1.0%), a wider cell (where the site was the same) by 0.008 eV (0.4%), and more held layers by 0.09 eV (4.8%), where the percentages are of those energies' mean size.", "method": "Plane-wave PAW DFT in our DFT code. rev-vdW-DF2 made the structures and vibrations, from starts that learned potentials proposed, and r²SCAN+rVV10, optB88-vdW and RPBE are single points on those structures. optB88-vdW is close kin to rev-vdW-DF2, so their agreement shows little, and RPBE has no dispersion, so it binds large fragments too weakly. A star marks what is adsorbed. Each fragment is alone in its cell on a clean face, where a film that grows is crowded and rough. Energies are electronic, with no zero-point energy unless they say so. The slab is Ru56, with its lowest 28 atoms held, in a cell of 0.93 nm² by 22.5 Å, with a dipole correction. Its k-mesh is 2×2 shifted for structures and 3×3 for energies, which are extrapolated from a Gaussian smearing of 0.2 eV. Each energy had a search for lower electronic states. rev-vdW-DF2's also tested for a magnet, and the other methods have spin only where it found one. Wavenumbers are with the slab held still, so by the reduced mass the stretch of a bond to one of its atoms is too low, by up to about half where that atom is much the lighter. Reactants and products are each at their lowest found, and apart, from runs that aren't among those timed here. Atoms count as bonded within 1.22 times the sum of their covalent radii plus 0.1 Å, and hollows of different stacking aren't told apart.", "search": "The learned potential PET-MAD began 18 scans and 40 guesses with the bonds half made, and refined the lowest, which it also tried at 24 other places. Another learned potential climbed from 32 copies of the lowest tops. DFT tried 3 of the lowest paths, and a lower one may exist. Moves between sites and conformers are taken to be faster than the step. One calculator jumped between all these structures, which is the likely cause of any warning on its trajectory's energy.", "known_errors": ["Against 15 barriers of small molecules on Ru, Rh, Ir and NiAl, derived from measurements (three are those of functionals that match molecular beams, one of them RPBE), the mean absolute error was 0.41 eV (46% of the mean size) in rev-vdW-DF2, 0.50 (55%) in r²SCAN+rVV10, 0.35 (39%) in optB88-vdW and 0.16 (18%) in RPBE. On average rev-vdW-DF2 put the 7 from the gas 0.56 eV (77%) too low, the 5 splittings on the surface 0.29 eV (31%) too low and the 3 recombinations 0.28 eV (22%) too high. In rev-vdW-DF2, 29 differences between them of over 0.2 eV (0.87 on average) were 58% off, and 86% had the right sign. So rev-vdW-DF2 missed our pass mark (0.2 eV and 25%, with differences under 50% off and 85% right in sign). RPBE met it. Trends between faces are barely tested. No measured case had a halogen, a precursor or a large ligand, or was on Mo or a silicide.", "A random 162 steps were searched again on PET-MAD alone, about three times as hard and from another seed. In rev-vdW-DF2 its top was over 0.1 eV lower (about 14% of a typical barrier) in 24, and that much higher in 11. Only 10 of the lower ones were converged saddles that lead to the products, and those were at most 0.5 eV lower.", "As a test of the program alone, VASP made r²SCAN+rVV10 single points on the same structures for 1099 steps of smaller fragments without spin. Its barriers differed from our DFT code's by a mean 0.004 eV (0.6% of their mean size), and by at most 0.03."], "outcome": "The top is a saddle that was converged on DFT's forces, with a negative curvature along its mode. DFT relaxations from its two sides gave the structures before and after it. Those could stop at 0.05 eV/Å, so either may be a shelf and no true minimum.", "top_above_the_reactants_eV": {"rev-vdW-DF2": 0.48, "r²SCAN+rVV10": 0.42, "optB88-vdW": 0.55, "RPBE": 0.55, "range": "0.13 eV, 26% of their mean size (0.13 eV without RPBE)"}, "reaction_energy_eV": {"rev-vdW-DF2": -0.76, "r²SCAN+rVV10": -0.91, "optB88-vdW": -0.72, "RPBE": -0.72, "range": "0.19 eV, 24% of their mean size (0.19 eV without RPBE)", "signs": "agree"}, "rates": {"about": "By transition-state theory, at kT/h over the highest in free energy of the top and the two sides, with no tunnelling, diffusion or count of equivalent paths. Where two fragments meet, a constant is per site, and is to be multiplied by both coverages. The adsorbate's atoms vibrate harmonically on a rigid slab, with imaginary modes and those under 50 cm⁻¹ raised to that, which understates the entropy of what is loosely bound.", "°C": [200, 300, 400], "forward": {"rev-vdW-DF2_zero_point_change_to_the_top_eV": -0.04, "rev-vdW-DF2_prefactor_over_the_top_at_300_°C_per_s": "8.1e+12", "log10_rate_constant_per_s": {"rev-vdW-DF2": [8.2, 9.0, 9.7], "r²SCAN+rVV10": [8.9, 9.6, 10.1], "optB88-vdW": [7.4, 8.4, 9.1], "RPBE": [7.4, 8.4, 9.2], "range": [1.5, 1.2, 1.0], "range_without_RPBE": [1.5, 1.2, 1.0]}}, "backward": {"rev-vdW-DF2_zero_point_change_to_the_top_eV": -0.01, "rev-vdW-DF2_prefactor_over_the_top_at_300_°C_per_s": "6.3e+12", "log10_rate_constant_per_s": {"rev-vdW-DF2": [-0.3, 2.0, 3.6], "r²SCAN+rVV10": [-1.2, 1.2, 3.0], "optB88-vdW": [-0.7, 1.7, 3.4], "RPBE": [-0.6, 1.7, 3.4], "range": [0.9, 0.8, 0.6], "range_without_RPBE": [0.9, 0.8, 0.6]}}}, "in_rev-vdW-DF2": {"apart": {"CCHCCHC*": "C to 4 Ru (×2); C to 1 Ru (×2); C to 2 Ru", "C*": "C to 5 Ru", "CHCCHC*": "C to 4 Ru; C to 1 Ru; C to 2 Ru (×2)"}, "along_the_path": {"before": {"eV_against_the_top_on_the_structures_mesh": -0.51, "parting_C1–C2_Å": 1.47, "bonded": "C to 4 Ru (×2); C to 1 Ru (×2); C to 2 Ru"}, "top": {"eV_against_the_top_on_the_structures_mesh": 0.0, "parting_C1–C2_Å": 1.89, "bonded": "C to 5 Ru; C to 2 Ru (×2); C to 1 Ru; C to 4 Ru"}, "after": {"eV_against_the_top_on_the_structures_mesh": -0.18, "parting_C1–C2_Å": 2.38, "bonded": "C to 5 Ru; C to 2 Ru (×2); C to 1 Ru; C to 4 Ru"}}, "at_the_top": {"bonds_to_the_slab_Å": {"C1–Ru(s)": [2.03, 2.04, 2.04, 2.06, 2.45], "C2–Ru(s)": [2.15, 2.27], "C4–Ru(s)": [2.06, 2.15], "C5–Ru(s)": [2.23], "C7–Ru(s)": [2.08, 2.13, 2.17, 2.26]}, "own_bonds_Å": {"C1–C2": 1.89, "C2–H3": 1.09, "C2–C4": 1.4, "C4–C5": 1.43, "C5–H6": 1.1, "C5–C7": 1.45}, "bader_charge_e": -1.54, "bader_charges_e": {"C1": -0.67, "C2": -0.17, "H3": 0.1, "C4": -0.29, "C5": -0.02, "H6": 0.07, "C7": -0.56}, "work_function_eV": {"clean": 5.2, "with_it": 4.68}, "d_band_centre_of_the_bonded_atoms_when_clean_eV": -1.43, "largest_move_of_a_slab_atom_Å": 0.2, "wavenumbers_cm-1": "261i 253 258 285 331 407 424 437 462 549 556 590 764 812 926 1041 1098 1232 1429 3016 3076", "structure_Å": "C1 0.00 0.00 0.47; C2 -1.36 -0.09 1.78; H3 -0.80 -0.09 2.71; C4 -2.57 0.57 1.54; C5 -3.96 0.66 1.84; H6 -4.41 0.05 2.63; C7 -4.74 1.45 0.90; Ru(s) -0.25 0.01 -1.96; Ru(s) 1.33 1.40 -0.24; Ru(s) 1.35 -1.35 -0.24; Ru(s) -1.36 -1.46 0.12; Ru(s) -1.35 1.49 0.16; Ru(s) -3.61 0.00 -0.26; Ru(s) -3.64 2.78 -0.27; Ru(s) -6.23 2.74 0.09; Ru(s) -6.22 0.00 0.02"}}, "run_times": ["a search for a fragment's poses with the learned potential PET-MAD (63 atoms): 337 s on 16 vCPUs (AMD EPYC).", "a search for a step's saddles with the learned potential PET-MAD (63 atoms): 383 s on 16 vCPUs (AMD EPYC).", "rev-vdW-DF2 search for a saddle and its ends in our DFT code, with the learned potential PET-MAD choosing the steps (63 atoms): 603 s on 16 vCPUs (AMD EPYC).", "rev-vdW-DF2 relaxation of a slab in our DFT code (56 atoms): 27 s on 16 vCPUs (AMD EPYC).", "rev-vdW-DF2 single point on a slab in our DFT code, with a search for lower electronic states, 3 runs (56 to 63 atoms): 19 to 289 s each on 16 vCPUs (AMD EPYC).", "r²SCAN+rVV10 single point on a slab in our DFT code, with a search for lower electronic states, 2 runs (56 to 63 atoms): 134 to 152 s each on 16 vCPUs (AMD EPYC).", "optB88-vdW single point on a slab in our DFT code, with a search for lower electronic states, 2 runs (56 to 63 atoms): 45 to 123 s each on 16 vCPUs (AMD EPYC, Intel Xeon).", "RPBE single point on a slab in our DFT code, with a search for lower electronic states, 2 runs (56 to 63 atoms): 44 to 65 s each on 16 vCPUs (Intel Xeon).", "searches for saddles and their ends with a learned potential, and not DFT (63 atoms): 15 s on one shared H100.", "rev-vdW-DF2 force constants of an adsorbate by finite differences in our DFT code, 2 runs (63 atoms): 230 to 371 s each on 16 vCPUs (AMD EPYC)."]}